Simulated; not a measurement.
{"formula": "Ti6IrBi2", "space_group": "P-62m", "property": "orbital make-up of the electronic states", "method": {"name": "r²SCAN, with Löwdin's projections of the states", "program": "our DFT code", "known_error": "In our tests on 61 crystals, our DFT code and VASP agreed within 0.05 eV on a centre and 1 point on a share nine times in ten, but another choice of orbitals often changes a share by 10 to 60% of itself, and typically moves a centre by 0.1 eV, or by 0.3 for an early metal's d and 0.7 for a metal's p."}, "notes": ["Our DFT code projects the states on free atoms' orbitals, made orthogonal by Löwdin's method, and our own script averages over energy, so counts and shares are approximate.", "A shell's centre is the mean energy of the middle 80% of its filled states, over all its element's atoms, and its marks are the means around their 10% and 90% points. Its count includes its share of the bonds, so a formally empty shell has one too.", "Energies are from the Fermi level, and states are counted down to −12 eV, or −17 for Ti 3d, Bi 6s and Bi 6p. A shell may have gaps between its marks, so its centre is a mean and needn't be a level. Weight in a distant band can pull a mark far out, and the centre too.", "Densities of states are of both spins, and are converged to about 5%, except beside narrow peaks and in dips. Those at the Fermi level are averaged over about 0.1 eV, so beside a steep edge they take in its tail.", "The rest of the states lies in shells that aren't named, such as most elements' outer s, or in no orbital, as between the atoms. Most metals' empty p shells aren't projected on, so their neighbours' counts and shares take in part of that weight.", "These states are calculated without spin–orbit coupling, which would split Bi 6p and Ir 5d."], "caution": "The crystal's structure or ground state is in some doubt; see the notes after the results.", "values": {"filled_shells": {"Ti 3d": {"electrons_per_atom": 2.9, "centre_eV": -1.6, "lower_mark_eV": -4.2, "upper_mark_eV": -0.3}, "Ir 5d": {"electrons_per_atom": 7.9, "centre_eV": -3.68, "lower_mark_eV": -4.5, "upper_mark_eV": -2.4}, "Bi 6s": {"electrons_per_atom": 1.6, "centre_eV": -12.02, "lower_mark_eV": -12.8, "upper_mark_eV": -9.2}, "Bi 6p": {"electrons_per_atom": 3.8, "centre_eV": -3.8, "lower_mark_eV": -5.5, "upper_mark_eV": -1.7}}, "states_at_the_fermi_level_per_eV_per_atom": 0.41, "mean_states_per_eV_per_atom_in_ranges_from_the_fermi_level": {"−1.5 to 0 eV": 1.02, "−0.3 to 0 eV": 0.61, "0 to 0.3 eV": 0.79, "0 to 1.5 eV": 1.17}, "shares_at_the_fermi_level_percent": {"Ti 3d": 86, "Ir 5d": 4, "Bi 6p": 2, "the rest": 7}, "states_at_the_fermi_level_per_eV_per_atom_of_its_element": {"Ti 3d": 0.53, "Ir 5d": 0.16, "Bi 6s": 0.003, "Bi 6p": 0.038}}, "structure": {"cell": {"a": 7.479, "c": 3.53}, "sites": [["Ti", "3f", 0.3856, 0, 0], ["Ti", "3g", 0.7569, 0, 0.5], ["Ir", "1a", 0, 0, 0], ["Bi", "2d", "1/3", "2/3", 0.5]], "relaxed_in": "r²SCAN", "starting_structure": "a calculated one from the Open Quantum Materials Database"}, "ground_state": {"method": "r²SCAN", "program": "our DFT code", "energy_above_hull_meV_per_atom": 63, "magnetic_order": "antiferromagnetic"}, "notes_on_the_results": {"notes": ["Within 1.5 eV of the Fermi level the density of states, per eV and atom and averaged over about 0.1 eV, is highest (1.58) at the upper end of that range. Within 1.5 eV of the Fermi level it is lowest (0.41) at the Fermi level.", "The remaining notes are on the crystal's structure and ground state.", "Only some starts reach its moments, and DFT often gives such a metal moments that the real one lacks, so this one's may not be real.", "In its magnetic order, a distortion shifts atoms by up to 0.02 Å, which is averaged out in the structure that is given."]}, "run_times": {"this_property": ["Our DFT code, r²SCAN single point with density of states (18 atoms, 6×6×6 k-mesh, 11×11×11 k-mesh for the density of states, spin-polarised): 7.1 min on 16 vCPUs (AMD EPYC)."]}}